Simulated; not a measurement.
{"material": "amorphous Si₇₅C₂₅ at 2.384 g/cm³", "nominal_atomic_percent": {"C": 25.0, "Si": 75.0}, "how_its_cells_were_made": "Learned potentials (NEPs) cooled 6 melts of about 100 atoms (starting temperature 2800 to 3300 K) at 6.7 to 110 K/ps, at the stated density. Of several coolings of each, the amorphous one of lowest energy was annealed by the learned potential PET-MAD. The amorphous ones were 6 from the NEP fitted to PBEsol. VASP, in r²SCAN+rVV10 without spin, then relaxed each glass's atoms at 0 K. Springs hindered gas molecules from forming while it was hot. The density is an input. So fast a quench leaves far more dangling bonds than a real film has, and the composition may really crystallise or unmix.", "cell": "Number 4 of 6. One cell's values scatter about the glass's.", "atoms_in_the_cell": {"C": 25, "Si": 75}, "structure": {"method": "A learned potential's quench, last relaxed in r²SCAN+rVV10 by our DFT code.", "cubic_cell_side_angstrom": 11.879, "positions_angstrom": {"C": [[1.73, 4.97, 3.45], [6.14, 5.71, 0.29], [11.11, 6.48, 2.09], [4.14, 5.64, 5.95], [6.47, 8.36, 10.35], [4.57, 8.0, 8.06], [4.27, 3.18, 4.08], [8.14, 8.16, 3.02], [8.84, 7.38, 0.17], [4.84, 5.76, 2.82], [7.31, 11.79, 1.71], [10.6, 4.43, 4.24], [8.44, 5.13, 2.59], [6.86, 6.24, 7.68], [9.36, 1.92, 2.82], [5.85, 7.59, 5.12], [11.38, 3.65, 1.41], [0.15, 10.46, 4.14], [7.2, 4.43, 5.31], [8.94, 6.88, 5.45], [0.2, 7.37, 4.76], [6.36, 3.09, 2.23], [2.58, 8.61, 6.51], [8.14, 9.75, 5.99], [6.73, 1.46, 4.36]], "Si": [[5.15, 9.68, 11.01], [6.03, 7.51, 8.77], [10.45, 0.75, 1.71], [4.32, 5.97, 1.0], [0.08, 5.81, 3.71], [3.4, 8.44, 0.18], [7.56, 3.35, 6.96], [6.16, 3.2, 4.2], [4.12, 11.05, 9.22], [6.16, 4.63, 8.46], [6.44, 11.4, 8.76], [6.98, 7.41, 0.02], [8.83, 9.04, 7.62], [7.5, 1.58, 2.62], [3.56, 1.74, 5.05], [0.88, 8.76, 3.65], [3.56, 4.94, 4.1], [10.18, 6.48, 10.96], [1.3, 3.56, 2.37], [8.47, 2.9, 10.71], [7.0, 11.15, 6.49], [11.55, 8.27, 1.73], [3.24, 3.8, 0.61], [3.24, 10.21, 5.56], [4.22, 7.55, 6.33], [2.95, 2.56, 7.26], [6.43, 4.37, 10.82], [11.61, 8.36, 11.2], [3.06, 1.46, 9.44], [11.47, 2.91, 4.98], [0.93, 7.68, 6.49], [5.97, 10.86, 2.74], [10.23, 10.77, 4.93], [1.43, 1.62, 3.87], [4.52, 2.55, 2.26], [0.75, 3.39, 6.93], [3.16, 9.09, 3.49], [2.59, 10.4, 1.62], [9.89, 3.73, 2.62], [11.33, 1.97, 8.28], [6.7, 1.28, 10.36], [8.8, 5.22, 4.51], [4.26, 0.2, 1.6], [11.39, 11.73, 6.95], [5.45, 0.05, 4.86], [11.52, 5.33, 0.61], [9.66, 9.27, 2.98], [7.86, 1.31, 5.85], [3.88, 4.73, 7.64], [8.96, 10.91, 1.42], [10.19, 5.6, 8.73], [6.55, 8.63, 2.08], [7.81, 9.62, 9.71], [10.94, 2.32, 0.1], [8.67, 6.73, 7.34], [2.29, 5.79, 9.27], [9.35, 9.24, 11.55], [1.21, 11.42, 5.35], [6.11, 11.69, 0.22], [10.4, 8.08, 5.13], [5.04, 7.52, 3.41], [0.5, 5.65, 7.78], [6.6, 4.91, 2.01], [7.63, 8.22, 4.9], [0.76, 2.26, 10.26], [1.98, 8.06, 10.16], [9.16, 6.77, 2.0], [0.58, 11.6, 2.68], [1.45, 4.45, 10.98], [9.82, 1.26, 4.59], [9.39, 3.37, 8.55], [6.08, 5.89, 5.91], [4.72, 2.67, 10.74], [11.13, 9.31, 7.14], [3.13, 9.07, 8.31]]}}, "density": {"method": "It's an input.", "g_per_cm3": 2.38}, "pressure": {"method": "The static pressure at that density, in r²SCAN+rVV10 by our DFT code.", "known_error": "It was within 1.5 GPa of VASP's in 19 films. It depends on the quench, and isn't a prediction of a deposited film's stress.", "gpa": -5.3}, "thermal_conductivity": {"method": "Calculated by the harmonic theory of Allen and Feldman, in r²SCAN+rVV10 without spin, by our plane-wave PAW DFT code. That relaxed the cell's atoms again at its volume, to 0.003 eV/Å, and found its force constants by perturbation theory, at 500 eV and the k-point (¼, ¼, ¼). They were interpolated to 4×4×4 wavevectors. The long-ranged forces of the Born charges are left out in this cell, where the filled and empty levels at that k-point, which may be a defect's, lie within 0.5 eV, and the levels there are smeared by 0.05 eV. A mode's diffusivity sums its couplings to the others by the heat flux, and we gave that sum's delta function a Gaussian's standard deviation of 1.2 meV, which is four spacings of the lower half of the modes. The modes have Bose–Einstein statistics, and the structure is frozen at every temperature. Anharmonicity, the long free paths of sound waves, any electrons' heat and a film's interfaces are left out.", "known_error": "It failed its check, and can read far too low. For 17 films of silicon nitride, silicon and carbon at room temperature, it gave a median 0.7 of the measured value, and 0.4 to 1.0 for eight in ten. It told them apart no better than one constant does. Hydrogenated silicon came out at a third of the measured value, and a bulk diamond-like carbon at under a tenth. Three carbon films read 0.8 to 1.5 at room temperature, and 0.4 to 0.9 at 100 K.", "cautions": ["Some of these results are doubtful; see the notes after them."], "at_300_k_w_per_m_k": 0.769, "along_x_y_and_z_at_300_k_w_per_m_k": [0.794, 0.782, 0.731], "by_temperature_w_per_m_k": {"100 K": 0.413, "150 K": 0.575, "200 K": 0.672, "250 K": 0.731, "300 K": 0.769, "400 K": 0.812, "500 K": 0.834, "600 K": 0.847}, "notes_on_the_results": {"cautions": ["In this cell, halving or doubling the Gaussian changes the value at 100 K by 17%."]}}, "run_times": ["r²SCAN+rVV10 relaxation, perturbation theory and Allen–Feldman sums in our DFT code (100 atoms): 619 s on 16 vCPUs (AMD EPYC)."]}